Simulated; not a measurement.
{"formula": "Sc3IrPd2Sn3", "space_group": "P-62m", "property": "plasma frequency and Fermi velocity", "method": {"name": "r²SCAN", "program": "The DFT code and BoltzTraP2 26.3.1", "known_error": "In our tests on 28 metals, its plasma frequencies missed the measured ones by 13% in the median and were mostly too high, most of all in the magnets Fe and FeSn, at 1.7 and 2.6 times the measured."}, "notes": ["BoltzTraP2 interpolated the bands from 120 irreducible k-points. The sums over the Fermi surface are at 300 K, without spin–orbit coupling. The plasma frequency is Drude's, unscreened. All electrons are taken to have one mean free path λ, which isn't calculated. Correlations that make electrons heavier are left out."], "caution": "Some of these results are doubtful; see the notes after them.", "structure": {"cell": {"a": 7.48, "c": 3.589}, "sites": [["Sc", "3f", 0.3876, 0, 0], ["Ir", "1a", 0, 0, 0], ["Pd", "2d", "1/3", "2/3", 0.5], ["Sn", "3g", 0.7269, 0, 0.5]], "relaxed_in": "r²SCAN", "starting_structure": "a calculated one from the Open Quantum Materials Database"}, "values": {"plasma_frequency_eV": 3.03, "rms_fermi_velocity_1e5_m_per_s": 4.36, "resistivity_times_mean_free_path_1e-16_ohm_m2": 25.2, "lowest_plasma_frequency_eV": 1.31, "highest_plasma_frequency_eV": 4.91, "resistivity_times_mean_free_path_along_best_axis_1e-16_ohm_m2": 10.4, "resistivity_times_mean_free_path_along_worst_axis_1e-16_ohm_m2": 89.2}, "ground_state": {"method": "r²SCAN", "program": "dft", "energy_above_hull_meV_per_atom": 0, "magnetic_order": "none"}, "notes_on_the_results": {"notes": ["The plasma frequency is 1.31 eV in the ab plane and 4.91 along c, with a root mean square of 3.03. On their own k-mesh, these sums have 0.36 states per eV and atom at the Fermi level.", "The resistivity times λ is 89.2 × 10⁻¹⁶ Ω m² in the ab plane and 10.4 along c, with a harmonic mean of 25.2.", "Its free electrons move almost only along one direction. Such a metal often opens a gap by a Peierls distortion, which needs a larger cell or less symmetry than the relaxation allows."]}, "run_times": {"this_property": ["r²SCAN single point with band energies, 2 runs (9 atoms, 297 k-points): 25 s (bands at 56 k-points) and 32 s (bands at 120 k-points) on 4 vCPUs (AMD EPYC).", "r²SCAN single point with band energies (9 atoms, 297 k-points, bands at 320 k-points): 28 s on 16 vCPUs (AMD EPYC).", "BoltzTraP2, band interpolation and Boltzmann transport, 2 runs (9 atoms, 5 bands): 4 s (56 irreducible k-points) and 4 s (120 irreducible k-points) on 4 vCPUs (AMD EPYC).", "Together these used 12 vCPU-minutes."]}}